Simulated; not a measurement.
{"formula": "TiP2O7", "space_group": "P2_1/c", "property": "relaxed structure and formation energy", "method": {"name": "r²SCAN", "program": "dft", "known_error": "On oxides and halides in our tests, it missed measured formation enthalpies by 0.07 eV per atom and volumes by 1% on average. Its competing phases and elements may have used any of our builds. Put on one zero, their energies agreed within 0.13 meV per atom in nine of ten, but about one magnetic run in fifty ended in another state."}, "notes": ["A learned potential took the relaxation's first steps, and DFT finished it. No distortion of lower symmetry was looked for, except any that an order of spins or orbitals brings, so the crystal may be unstable against one.", "The hull is built from a list of measured and predicted phases of these elements, in the same method. Most of those were relaxed by a learned potential and then loosely by DFT, which in a few left the potential's cell as it was.", "In our tests the cohesive energies of 22 transition metals missed by 0.4 eV per atom on average, and a compound carries its elements' errors in proportion.", "A label such as P1 counts that element's sites, in the structure's order.", "The formation energy is relative to ω-Ti (lower in r²SCAN than its usual form), black P (measured enthalpies usually start from red P or else from white P, which lies higher) and O₂ molecules.", "In a wide-gap oxide of Ti, V, Nb, Ta, Mo or W, the gap in r²SCAN is typically 0 to 15% below the measured edge of absorption, by our tests."], "structure": {"cell": {"a": 5.065, "b": 12.515, "c": 9.523, "beta": 121.24}, "sites": [["Ti", "4e", 0.1198, 0.1498, 0.3427], ["P", "4e", 0.2905, 0.6917, 0.5635], ["P", "4e", 0.4023, 0.0225, 0.6952], ["O", "4e", 0.0395, 0.6811, 0.385], ["O", "4e", 0.1644, 0.5283, 0.225], ["O", "4e", 0.1849, 0.7416, 0.1583], ["O", "4e", 0.2687, 0.1128, 0.5713], ["O", "4e", 0.3418, 0.573, 0.6337], ["O", "4e", 0.4049, 0.2301, 0.9122], ["O", "4e", 0.4309, 0.0593, 0.3477]], "relaxed_in": "r²SCAN", "before_relaxation": {"source": "a guess, made by putting other elements into another crystal's structure, and relaxing or resizing it with learned potentials", "space_group": "P2_1/c", "cell": {"a": 5.084, "b": 12.604, "c": 9.531, "beta": 121.19}, "sites": [["Ti", "4e", 0.1113, 0.1486, 0.3408], ["P", "4e", 0.2996, 0.6944, 0.5639], ["P", "4e", 0.4082, 0.0232, 0.6963], ["O", "4e", 0.051, 0.6836, 0.3854], ["O", "4e", 0.1706, 0.5282, 0.225], ["O", "4e", 0.1933, 0.7379, 0.1567], ["O", "4e", 0.271, 0.111, 0.5696], ["O", "4e", 0.3449, 0.5765, 0.634], ["O", "4e", 0.3952, 0.2313, 0.9111], ["O", "4e", 0.4166, 0.0578, 0.3409]]}}, "values": {"formation_energy_eV_per_atom": -2.691, "energy_above_hull_meV_per_atom": 0, "cohesive_energy_eV_per_atom": 5.83, "band_gap_eV": 3.34, "gap_is_direct": true, "least_direct_gap_eV": 3.34, "density_g_per_cm3": 2.85, "volume_Å3_per_atom": 12.9, "magnetic_order": "none", "dimensions_of_bonding": 3, "is_polar": false, "nearest_neighbours_Å": {"P–O": 1.51, "Ti–O": 1.92}, "neighbours": {"Ti": "6 O (3 at 1.92, 2 at 1.95 and 1 at 1.96 Å) [TiO₆ octahedron]", "P1 and P2": "4 O at 1.51 to 1.59 Å", "O1, O2, O3, O4, O6 and O7": "1 P at 1.51 to 1.52 Å and 1 Ti at 1.92 to 1.96 Å (P–O–Ti 142 to 163°)", "O5": "2 P at 1.59 Å (132° apart)"}, "lowest_mixture_of_other_formulas": [{"formula": "TiP4O12", "space_group": "Pbcn", "share_of_atoms": 0.567, "formation_energy_eV_per_atom": -2.438, "structure_is_from": "the Materials Project"}, {"formula": "Ti2O(PO4)2", "space_group": "C2/m", "share_of_atoms": 0.433, "formation_energy_eV_per_atom": -2.845, "structure_is_by_analogy": true}], "energy_above_that_mixture_meV_per_atom": -77}, "measured": ["Measured on TiP2O7 (cubic, Pa-3): density 3.106 g/cm³ (x-ray data)."], "notes_on_the_results": {"notes": ["Through its 6 O, Ti shares corners with 6 P. Through its 4 O, each P shares corners with 3 Ti and 1 P (P–O–P 132°).", "Another structure of this formula, one from the Materials Project in space group P2_1/c too, lies 4 meV per atom above the crystal, which counts as a tie, and its volume is about 4% larger.", "The relaxed crystal is itself among the listed phases, one built by analogy with a form of TiAs₂O₇.", "No moments survive from a start with parallel spins.", "The band gap is direct, at Γ."]}, "run_times": {"relaxation_and_ground_state": ["The learned potential PET-MAD, first guess at the structure, which DFT may not use (40 atoms): 19 s on 4 vCPUs (AMD EPYC).", "r²SCAN single point, 2 runs (40 atoms): 13 s (24 k-points, spin-polarised) and 18 s (80 k-points) on 16 vCPUs (AMD EPYC).", "r²SCAN relaxation (40 atoms, 24 k-points, 6 steps): 21 s on 16 vCPUs (AMD EPYC).", "r²SCAN single point with band energies, 2 runs (40 atoms, 24 k-points): 11 s (bands at 5 k-points) and 18 s (bands at 55 k-points) on 16 vCPUs (AMD EPYC).", "Together these used 23 vCPU-minutes."]}}